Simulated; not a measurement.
{"formula": "Ca3Cr2Si3O12", "space_group": "Ia-3d", "property": "the elastic constants, and the bulk, shear and Young's moduli, in a hybrid", "method": {"name": "small strains in a hybrid, starting from the crystal as relaxed in HSEsol", "program": "dft", "run_in": "HSEsol", "as_run": ["The DFT code strained the relaxed crystal in HSEsol. Its stresses aren't corrected for its coarse k-mesh, since we make no such correction for a magnetic insulator."], "in_general": "The crystal is strained slightly along each independent direction, in the hybrid that relaxed it and its own magnetic order. Each cell's atoms are relaxed on a coarse k-mesh, and r²SCAN's change of stress on a fine one corrects for that, except in a magnetic or correlated insulator, or where a strain nearly closes r²SCAN's gap. The moduli are Hill's means at 0 K. The DFT code relaxes the crystal and each strained cell's atoms, and gives the stresses. Our own scripts combine them and fit the constants."}, "notes": ["The DFT code strained the relaxed crystal in HSEsol. Its stresses aren't corrected for its coarse k-mesh, since we make no such correction for a magnetic insulator."], "structure": {"cell": {"a": 11.904}, "sites": [["Ca", "24c", 0.125, 0, 0.25], ["Cr", "16a", 0, 0, 0], ["Si", "24d", 0.375, 0, 0.25], ["O", "96h", 0.0389, 0.0477, 0.654]], "relaxed_in": "HSEsol", "starting_structure": "a measured one from the Crystallography Open Database"}, "values": {"bulk_modulus_in_GPa": 169, "shear_modulus_in_GPa": 99, "Young's_modulus_in_GPa": 249}, "notes_on_the_results": {"notes": ["Elastic constants in GPa (atoms relaxed under strains of about 1%): C₁₁ = 324, C₁₂ = 91.1, C₄₄ = 89.1.", "A polycrystal, by Hill's mean: bulk modulus 169 GPa, shear modulus 99.2 GPa, Young's modulus 249 GPa, Poisson's ratio 0.25."]}, "run_times": {"this_calculation": ["HSEsol relaxation in a fixed cell for the elastic constants, 3 runs (80 atoms, 2 k-points, spin-polarised): from 5.7 min (1 step) to 27 min (6 steps) on 16 vCPUs (AMD EPYC), summing to 59 min."]}}